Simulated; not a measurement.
{"material": "amorphous Si₃₈H₃₅C₂₇ at 2.136 g/cm³", "family": "covalent amorphous films", "design": {"base": "Si", "second": "H", "second_percent": 35, "third": "C", "third_percent": 27, "fourth": null, "fourth_percent": 0, "packing": 95}, "nominal_atomic_percent": {"C": 27.0, "H": 35.0, "Si": 38.0}, "method": "One cell of this glass, which learned potentials quenched from the melt and DFT then relaxed. One cell's values scatter about the glass's. Springs hindered gas molecules from forming while it was hot, and where there is Si they also hinder any O from bonding to C or H. The density is an input. So fast a quench leaves far more dangling bonds than a real film has, and the composition may really crystallise or unmix. VASP then calculated the cells in r²SCAN+rVV10 at one k-point, without spin. A cell counts as relaxed if no force is over 0.15 eV/Å. A learned potential proposes how the ions follow a strain or a field, and directions in which it slides are pinned. That can leave one cell's modulus a fifth too high. The moduli are Voigt's averages, an upper bound. Neighbours are counted within 0.4 Å of the sum of their covalent radii but not across four-membered rings, and their means are over the atoms other than hydrogen. The mean bond length averages each kind of bond's median, and leaves out bonds to hydrogen. The formation energy is from the elements' crystals and molecules, whose runs had their own cutoff and k-meshes, with no correction. The electrons' responses are plain r²SCAN's. The spectrum is of independent electrons on a finer mesh, with the empty bands raised by HSE06's shift. The index is at 633 nm, from ε∞ in a finite field, with that spectrum's dispersion. A defect's absorption can pull a cell's index below √ε∞.", "check_against_measurements": {"summary": "Against measurements on deposited films, at their measured densities, this method's mean error, and its root-mean-square error in a change, were: Young's modulus 15% high and 31% (9 cases, and 4 with no value); index 31% high and 76% (10 cases, and 7 with no value); dielectric constant κ 4% low and 23% (13 cases, and 1 with no value). Over amorphous materials of all sorts, they were 1% high and 2% for 50 bond lengths, and 1% high and 13% for 53 coordination numbers. The index did no better than predicting no change. No formation energy or thermal conductivity was compared.", "properties": {"Young's modulus": {"bar": "missed, with an error in a change of 31%, against a bar of 22% and 143% for predicting no change", "least_change_taken_as_resolved": "37%"}, "dielectric constant κ": {"bar": "missed, with an error in a change of 23%, against a bar of 15% and 40% for predicting no change", "least_change_taken_as_resolved": "27%"}, "mean bond length": {"bar": "missed, with an error in a change of 2.7% among films, against a bar of 2% and 22% for predicting no change", "least_change_taken_as_resolved": "4%"}, "mean coordination number": {"bar": "missed, with an error in a change of 13% (15% among films), against a bar of 10% and 69% for predicting no change", "least_change_taken_as_resolved": "17%"}}, "failed": {"refractive index": "an error in a change of 76%, against a bar of 3.5% and 18% for predicting no change"}}, "caution": "Some of these results are doubtful; see the notes after them.", "atoms_in_the_cell": {"C": 35, "H": 46, "Si": 50}, "density_g_per_cm3": 2.136, "youngs_modulus_gpa": 105.316, "mean_coordination": 3.929, "mean_bond_length_angstrom": 1.932, "formation_energy_ev_per_atom": 0.055, "pressure_gpa": -1.001, "bulk_modulus_gpa": 56.589, "shear_modulus_gpa": 44.257, "failures": [], "structure_from_the_learned_potential": {"cubic_cell_side_angstrom": 11.33, "positions_angstrom": {"C": [[8.967, 9.852, 2.636], [9.564, 6.554, 1.313], [9.504, 4.218, 3.052], [10.635, 0.212, 0.47], [10.796, 7.223, 3.736], [2.116, 5.807, 5.024], [1.183, 5.265, 8.366], [9.349, 1.531, 2.612], [6.033, 2.443, 2.083], [3.896, 6.245, 1.077], [8.034, 2.068, 7.097], [11.078, 8.721, 0.843], [7.126, 0.622, 4.321], [1.059, 6.288, 11.157], [4.219, 1.36, 11.075], [5.144, 1.095, 6.752], [4.825, 7.165, 3.962], [1.119, 5.068, 2.204], [7.94, 6.545, 4.48], [2.171, 8.931, 4.989], [4.103, 4.523, 3.452], [7.028, 0.286, 0.923], [2.508, 3.846, 10.885], [6.773, 5.316, 1.997], [3.754, 6.549, 9.737], [10.961, 3.212, 0.223], [6.804, 3.697, 4.657], [6.819, 6.56, 8.736], [5.564, 4.213, 10.733], [3.722, 2.838, 8.438], [2.097, 7.935, 2.596], [9.916, 6.981, 9.601], [6.529, 1.911, 9.323], [0.61, 10.767, 2.923], [8.248, 3.058, 0.157]], "H": [[7.027, 6.102, 7.754], [7.853, 8.853, 9.721], [4.61, 2.048, 4.299], [1.613, 3.544, 6.418], [0.706, 9.978, 9.977], [1.449, 7.985, 9.1], [5.739, 7.917, 11.125], [1.829, 3.109, 4.071], [11.126, 4.875, 5.981], [4.512, 0.094, 2.114], [3.294, 2.799, 5.786], [9.375, 8.653, 5.497], [3.572, 8.86, 0.123], [6.368, 9.225, 2.041], [1.082, 2.626, 8.769], [2.345, 0.644, 7.268], [2.012, 0.357, 5.025], [4.994, 8.575, 8.448], [10.167, 0.652, 8.251], [2.15, 10.065, 0.865], [4.188, 9.711, 3.087], [2.769, 10.422, 10.239], [4.612, 6.593, 7.156], [6.268, 8.003, 6.199], [1.236, 0.284, 2.601], [2.779, 7.641, 7.283], [7.402, 9.296, 4.815], [9.354, 10.73, 5.254], [2.817, 2.347, 1.865], [9.721, 0.632, 0.045], [8.641, 0.6, 10.044], [8.54, 8.241, 7.561], [4.277, 0.102, 4.316], [9.748, 5.092, 7.632], [7.92, 9.006, 0.271], [1.387, 9.593, 7.54], [0.519, 1.201, 9.791], [11.144, 2.387, 4.609], [5.167, 10.341, 9.977], [0.062, 10.488, 5.65], [3.717, 9.83, 7.074], [10.663, 2.78, 7.233], [9.68, 9.809, 9.982], [10.086, 6.634, 6.303], [5.617, 10.057, 5.603], [7.11, 10.835, 7.912]], "Si": [[0.461, 1.531, 11.235], [2.076, 6.528, 1.435], [2.678, 2.163, 0.385], [9.655, 3.504, 10.141], [7.531, 9.889, 1.386], [9.673, 2.041, 8.05], [5.466, 0.141, 5.174], [4.453, 2.887, 6.711], [4.287, 7.602, 11.203], [7.894, 6.108, 0.74], [10.724, 7.127, 11.225], [7.632, 1.386, 10.776], [1.187, 4.961, 6.467], [6.393, 7.206, 4.968], [5.316, 3.147, 3.626], [8.252, 10.403, 4.329], [1.285, 7.418, 4.228], [4.956, 2.64, 9.87], [2.102, 3.65, 9.014], [6.697, 0.926, 7.778], [7.875, 2.215, 5.246], [2.519, 9.001, 6.796], [0.98, 4.495, 0.408], [3.525, 8.531, 3.659], [1.224, 9.359, 1.776], [6.022, 4.514, 6.166], [4.977, 5.887, 2.498], [10.638, 5.642, 2.669], [10.238, 11.245, 2.247], [3.959, 5.084, 10.945], [7.068, 5.176, 9.925], [10.517, 5.434, 8.861], [4.054, 5.688, 4.937], [10.85, 9.983, 10.856], [3.971, 11.219, 9.948], [9.786, 2.63, 4.064], [7.806, 4.963, 3.589], [8.349, 7.712, 8.937], [5.033, 7.093, 8.489], [1.175, 10.513, 4.681], [6.597, 3.747, 0.901], [9.951, 8.225, 2.262], [7.259, 3.39, 8.246], [7.45, 1.248, 2.551], [9.5, 7.242, 5.097], [2.2, 4.457, 3.598], [5.286, 0.959, 1.204], [9.57, 3.024, 1.5], [3.644, 0.941, 7.916], [1.867, 6.628, 9.479]]}}, "structure_relaxed_by_dft": {"cubic_cell_side_angstrom": 11.33, "positions_angstrom": {"C": [[8.983, 9.847, 2.644], [9.603, 6.528, 1.299], [9.512, 4.215, 3.051], [10.654, 0.223, 0.473], [10.817, 7.223, 3.734], [2.155, 5.829, 5.027], [1.166, 5.286, 8.37], [9.348, 1.533, 2.611], [6.037, 2.451, 2.076], [3.895, 6.216, 1.073], [8.005, 2.036, 7.09], [11.088, 8.727, 0.836], [7.103, 0.604, 4.301], [1.075, 6.29, 11.154], [4.216, 1.345, 11.086], [5.122, 1.044, 6.761], [4.879, 7.202, 3.954], [1.135, 5.067, 2.209], [7.95, 6.54, 4.5], [2.204, 8.945, 4.974], [4.12, 4.542, 3.472], [7.035, 0.278, 0.925], [2.507, 3.829, 10.881], [6.772, 5.329, 1.983], [3.763, 6.545, 9.722], [10.975, 3.205, 0.216], [6.798, 3.693, 4.655], [6.827, 6.602, 8.744], [5.555, 4.198, 10.706], [3.691, 2.787, 8.437], [2.118, 7.946, 2.576], [9.932, 7.026, 9.598], [6.52, 1.889, 9.328], [0.615, 10.769, 2.924], [8.251, 3.076, 0.152]], "H": [[7.007, 6.134, 7.756], [7.859, 8.901, 9.69], [4.606, 2.033, 4.279], [1.645, 3.562, 6.425], [0.638, 9.982, 9.92], [1.503, 8.039, 9.148], [5.759, 7.85, 11.143], [1.841, 3.121, 4.105], [11.147, 4.904, 5.936], [4.506, 0.107, 2.137], [3.239, 2.675, 5.785], [9.309, 8.676, 5.426], [3.606, 8.849, 0.155], [6.385, 9.223, 2.075], [1.016, 2.657, 8.752], [2.327, 0.584, 7.302], [1.88, 0.37, 5.129], [5.004, 8.655, 8.609], [10.178, 0.671, 8.27], [2.174, 10.083, 0.862], [4.222, 9.731, 3.048], [2.782, 10.375, 10.31], [4.67, 6.829, 7.125], [6.316, 8.084, 6.169], [1.253, 0.285, 2.611], [2.689, 7.574, 7.251], [7.273, 9.23, 4.603], [9.237, 10.657, 5.36], [2.923, 2.418, 1.893], [9.765, 0.678, 0.024], [8.663, 0.597, 10.072], [8.547, 8.26, 7.524], [4.232, 0.1, 4.313], [9.715, 5.138, 7.621], [7.93, 8.955, 0.28], [1.342, 9.562, 7.505], [0.648, 1.205, 9.84], [11.146, 2.373, 4.602], [5.204, 10.339, 10.046], [11.3, 10.326, 5.593], [3.707, 9.747, 7.147], [10.62, 2.794, 7.204], [9.58, 9.859, 10.058], [10.134, 6.715, 6.336], [5.607, 10.028, 5.586], [7.108, 10.794, 7.911]], "Si": [[0.503, 1.532, 11.28], [2.081, 6.521, 1.43], [2.701, 2.171, 0.43], [9.688, 3.517, 10.129], [7.542, 9.87, 1.381], [9.652, 2.047, 8.045], [5.433, 0.116, 5.167], [4.407, 2.813, 6.688], [4.291, 7.574, 11.211], [7.964, 5.995, 0.729], [10.746, 7.14, 11.216], [7.639, 1.396, 10.777], [1.203, 4.981, 6.467], [6.493, 7.46, 4.845], [5.311, 3.144, 3.625], [8.228, 10.386, 4.311], [1.315, 7.428, 4.215], [4.935, 2.608, 9.862], [2.077, 3.64, 9.008], [6.68, 0.885, 7.786], [7.849, 2.2, 5.24], [2.495, 8.961, 6.792], [0.991, 4.495, 0.402], [3.551, 8.554, 3.631], [1.234, 9.372, 1.764], [5.922, 4.455, 6.184], [4.983, 5.893, 2.496], [10.657, 5.637, 2.674], [10.247, 11.251, 2.245], [3.949, 5.073, 10.924], [7.044, 5.172, 9.889], [10.493, 5.447, 8.864], [4.109, 5.729, 4.961], [10.816, 9.993, 10.852], [3.978, 11.176, 9.987], [9.784, 2.63, 4.07], [7.806, 4.968, 3.589], [8.383, 7.752, 8.915], [5.052, 7.173, 8.515], [1.138, 10.49, 4.692], [6.58, 3.743, 0.884], [9.969, 8.215, 2.254], [7.222, 3.36, 8.232], [7.454, 1.251, 2.535], [9.524, 7.249, 5.098], [2.224, 4.466, 3.614], [5.288, 0.948, 1.204], [9.582, 3.02, 1.489], [3.625, 0.88, 7.946], [1.875, 6.652, 9.479]]}}, "notes_on_the_results": {"known_limit": "A later test found that the cells of amorphous Si₃₈H₃₅C₂₇ at 2.136 g/cm³ (a packing of 95) have partly unmixed. On average, H is 56% of the atoms in a cell's richer half and 15% in the other, where a random mix would give about 42% and 28%. The means over the cells may therefore depend on their size, and needn't be a uniform film's. "}, "run_times": ["melt and quenches on learned NEPs in LAMMPS, and an anneal on PET-MAD-S 1.6, 6 runs (131 to 132 atoms): 7,036 to 11,111 s each on 4 vCPUs (AMD EPYC).", "r²SCAN+rVV10 relaxation in VASP, 6 runs (131 to 132 atoms): 360 to 1,179 s each on 16 vCPUs (AMD EPYC, Intel Xeon).", "r²SCAN response to a field in VASP, 4 runs (131 to 132 atoms): 601 to 2,126 s each on 16 vCPUs (AMD EPYC, Intel Xeon).", "r²SCAN+rVV10 force constants in VASP, 4 runs (131 to 132 atoms): 485 to 924 s each on 16 vCPUs (AMD EPYC, Intel Xeon).", "r²SCAN+rVV10 elastic constants in VASP, 6 runs (131 to 132 atoms): 791 to 1,639 s each on 16 vCPUs (AMD EPYC).", "HSE06 levels in VASP, 4 runs (131 to 132 atoms): 86 to 151 s each on 16 vCPUs (AMD EPYC, Intel Xeon).", "r²SCAN optical spectrum in VASP, 4 runs (131 to 132 atoms): 421 to 594 s each on 16 vCPUs (AMD EPYC, Intel Xeon)."]}